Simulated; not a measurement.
{"formula": "TaFeSi2", "space_group": "Immm", "property": "plasma frequency and Fermi velocity", "method": {"name": "r²SCAN", "program": "The DFT code and BoltzTraP2 26.3.1", "known_error": "In our tests on 28 metals, its plasma frequencies missed the measured ones by 13% in the median and were mostly too high, most of all in the magnets Fe and FeSn, at 1.7 and 2.6 times the measured."}, "notes": ["BoltzTraP2 interpolated the bands from 508 irreducible k-points. The sums over the Fermi surface are at 300 K, without spin–orbit coupling. The plasma frequency is Drude's, unscreened. All electrons are taken to have one mean free path λ, which isn't calculated. Correlations that make electrons heavier are left out.", "These are the figures of the magnetic order that is given, and can change much with that order.", "The remaining notes are on the crystal's structure and ground state.", "r²SCAN puts the magnetic metals Cr, Fe and Co too low in energy beside many of their compounds, so one that has been made can seem unstable, most of all where that element is among its competing phases.", "r²SCAN can give a metal moments that are too large, or that the real one lacks, and can choose the wrong order."], "values": {"plasma_frequency_eV": 2.2, "rms_fermi_velocity_1e5_m_per_s": 2.61, "resistivity_times_mean_free_path_1e-16_ohm_m2": 28.5, "lowest_plasma_frequency_eV": 1.92, "highest_plasma_frequency_eV": 2.39, "resistivity_times_mean_free_path_along_best_axis_1e-16_ohm_m2": 24.6, "resistivity_times_mean_free_path_along_worst_axis_1e-16_ohm_m2": 36.8}, "structure": {"cell": {"a": 5.032, "b": 7.529, "c": 16.38}, "sites": [["Ta", "4i", 0, 0, 0.1414], ["Ta", "8l", 0, 0.2616, 0.4063], ["Fe", "4g", 0, 0.2508, 0], ["Fe", "8k", 0.25, 0.25, 0.25], ["Si", "4e", 0.2595, 0, 0], ["Si", "4f", 0.2595, 0.5, 0], ["Si", "4i", 0, 0, 0.2995], ["Si", "4j", 0.5, 0, 0.2131], ["Si", "8l", 0, 0.3461, 0.1365]], "relaxed_in": "r²SCAN", "starting_structure": "a calculated one from the Open Quantum Materials Database"}, "ground_state": {"method": "r²SCAN", "program": "dft", "energy_above_hull_meV_per_atom": 25, "magnetic_order": "antiferromagnetic"}, "notes_on_the_results": {"notes": ["The plasma frequency is 2.39 eV along c, 2.27 along b and 1.92 along a, with a root mean square of 2.20. On their own k-mesh, these sums have 0.35 states per eV and atom at the Fermi level.", "The resistivity times λ is 24.6 × 10⁻¹⁶ Ω m² along c, 26.7 along b and 36.8 along a, with a harmonic mean of 28.5."]}, "run_times": {"this_property": ["r²SCAN single point with band energies, 6 runs (24 atoms, 320 k-points, spin-polarised): from 87 s (bands at 82 k-points) to 2.7 min (bands at 320 k-points) on 16 vCPUs (AMD EPYC), summing to 12 min.", "BoltzTraP2, band interpolation and Boltzmann transport, 3 runs (24 atoms): from 5 s (16 bands, 82 irreducible k-points) to 8 s (18 bands, 508 irreducible k-points) on 4 vCPUs (AMD EPYC), summing to 18 s.", "Together these used 3.3 vCPU-hours."]}}